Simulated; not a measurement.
{"formula": "Ba2AgSn", "space_group": "Fm-3m", "property": "plasma frequency and Fermi velocity", "method": {"name": "r²SCAN", "program": "The DFT code and BoltzTraP2 26.3.1", "known_error": "In our tests on 28 metals, its plasma frequencies missed the measured ones by 13% in the median and were mostly too high, most of all in the magnets Fe and FeSn, at 1.7 and 2.6 times the measured."}, "notes": ["BoltzTraP2 interpolated the bands from 145 irreducible k-points. The sums over the Fermi surface are at 300 K, without spin–orbit coupling. The plasma frequency is Drude's, unscreened. All electrons are taken to have one mean free path λ, which isn't calculated. Correlations that make electrons heavier are left out."], "structure": {"cell": {"a": 8.355}, "sites": [["Ba", "8c", 0.25, 0.25, 0.25], ["Ag", "4a", 0, 0, 0], ["Sn", "4b", 0.5, 0.5, 0.5]], "relaxed_in": "r²SCAN", "starting_structure": "a calculated one from the Alexandria database"}, "values": {"plasma_frequency_eV": 3.51, "rms_fermi_velocity_1e5_m_per_s": 4.35, "resistivity_times_mean_free_path_1e-16_ohm_m2": 22.2}, "ground_state": {"method": "r²SCAN", "program": "dft", "energy_above_hull_meV_per_atom": 101, "magnetic_order": "none"}, "notes_on_the_results": {"notes": ["On their own k-mesh, these sums have 0.91 states per eV and atom at the Fermi level."]}, "run_times": {"this_property": ["r²SCAN single point with band energies, 5 runs (4 atoms, 7×7×7 k-mesh): from 8 s (bands at 29 k-points) to 22 s (bands at 320 k-points) on 4 vCPUs, summing to 61 s.", "BoltzTraP2, band interpolation and Boltzmann transport, 3 runs (4 atoms, 3 bands): from 5 s (29 irreducible k-points) to 5 s (145 irreducible k-points) on 4 vCPUs (AMD EPYC), summing to 15 s.", "Together these used 5.1 vCPU-minutes."]}}